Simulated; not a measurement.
{"formula": "C11H16N2O3", "space_group": "P-1", "property": "spin–orbit splittings at the band edges", "method": {"name": "r²SCAN with spin–orbit coupling", "program": "dft", "known_error": "In our tests on 11 semiconductors with no atom heavier than tellurium, r²SCAN's split-off energies were typically 5% under the measured ones (in Carrier and Wei, arXiv:cond-mat/0403409), while its gaps are usually too narrow, and its spin splittings have had only one test against measurement (Sakano et al., arXiv:1205.3005)."}, "notes": ["The bands, and so the gap, were made self-consistent with spin–orbit coupling, with no atom moved.", "The crystal has an inversion, which with time reversal keeps every level twofold, so no band's spins are split.", "Coordinates of k are in the reciprocal axes of the conventional cell.", "The remaining notes are on the crystal's structure and ground state.", "In a crystal of molecules, the gap in r²SCAN+rVV10 was typically 35 to 45% narrower than by G₀W₀ in our tests."], "structure": {"cell": {"a": 8.121, "b": 8.699, "c": 9.174, "alpha": 63.9, "beta": 66.31, "gamma": 67.1}, "sites": [["C", "2i", 0.052, 0.1279, 0.1754], ["C", "2i", 0.0558, 0.1975, 0.0072], ["C", "2i", 0.1059, 0.7818, 0.0445], ["C", "2i", 0.2045, 0.1088, 0.2298], ["C", "2i", 0.1984, 0.6077, 0.475], ["C", "2i", 0.202, 0.5235, 0.6578], ["C", "2i", 0.2513, 0.6071, 0.0386], ["C", "2i", 0.359, 0.1655, 0.0969], ["C", "2i", 0.3573, 0.2367, 0.9319], ["C", "2i", 0.3544, 0.3375, 0.4273], ["C", "2i", 0.3615, 0.2405, 0.6092], ["H", "2i", 0.0584, 0.7905, 0.1705], ["H", "2i", 0.0708, 0.6057, 0.4618], ["H", "2i", 0.0929, 0.9688, 0.5927], ["H", "2i", 0.0769, 0.5882, 0.7365], ["H", "2i", 0.1677, 0.8918, 0.9554], ["H", "2i", 0.1949, 0.4943, 0.129], ["H", "2i", 0.2045, 0.7451, 0.4276], ["H", "2i", 0.2306, 0.3305, 0.412], ["H", "2i", 0.2965, 0.5973, 0.913], ["H", "2i", 0.3246, 0.5393, 0.667], ["H", "2i", 0.346, 0.1071, 0.65], ["H", "2i", 0.3722, 0.5958, 0.0703], ["H", "2i", 0.4699, 0.2873, 0.8296], ["H", "2i", 0.4787, 0.1551, 0.1286], ["H", "2i", 0.4777, 0.2754, 0.3453], ["H", "2i", 0.4972, 0.2295, 0.6172], ["O", "2i", 0.1012, 0.9214, 0.7103], ["O", "2i", 0.1979, 0.0475, 0.3846], ["O", "2i", 0.356, 0.5177, 0.3732], ["N", "2i", 0.2094, 0.2525, 0.888], ["N", "2i", 0.2056, 0.3357, 0.7164]], "relaxed_in": "r²SCAN+rVV10", "starting_structure": "a measured one from the Crystallography Open Database"}, "values": {"r²SCAN_gap_without_the_coupling_eV": 3.35, "r²SCAN_gap_with_the_coupling_eV": 3.35, "valence_top_at": "zone-boundary point k = (0, 0.5, 0)", "conduction_bottom_at": "zone-boundary point k = (0, 0.5, 0.5)", "valence_spin_splitting_meV": 0, "valence_spin_splitting_coefficient_α_eV_Å": 0, "conduction_spin_splitting_meV": 0, "conduction_spin_splitting_coefficient_α_eV_Å": 0}, "ground_state": {"method": "r²SCAN+rVV10", "program": "dft", "energy_above_hull_meV_per_atom": 216, "magnetic_order": "none"}, "notes_on_the_results": {"notes": ["Without the coupling, neither edge is a threefold level that lies clear of the other bands, so no split-off energy is given.", "The remaining notes are on the crystal's structure and ground state.", "Its volume ends 5% smaller than in the measured structure from which it began. The calculation leaves out thermal and zero-point expansion."]}, "run_times": {"this_property": ["r²SCAN single point, 2 runs (64 atoms): 15 s (3×3×3 k-mesh) and 39 s (80 k-points) on 16 vCPUs (Intel Xeon).", "r²SCAN single point with band energies, 3 runs (64 atoms, 3×3×3 k-mesh): from 14 s (bands at 30 k-points) to 48 s (bands at 106 k-points) on 16 vCPUs (Intel Xeon), summing to 98 s.", "r²SCAN+SOC single point with band energies (64 atoms, 3×3×3 k-mesh, with a search for the band edges over many further k-points): 14 s on 16 vCPUs (AMD EPYC).", "Together these used 44 vCPU-minutes."]}}